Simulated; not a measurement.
{"material": "amorphous La₀.₉Sc₀.₁O₁.₀₉N₀.₂₇ on 4H-SiC", "family": "amorphous insulators on GaN and silicon carbide", "design": {"channel": "4H-SiC", "host": "La", "guest": "Sc", "share": 0.1, "nitrogen": 0.2}, "what": "one periodic stack of amorphous La₀.₉Sc₀.₁O₁.₀₉N₀.₂₇ and 4H-SiC(0001), with two interfaces", "formula": "La35Sc4C120H24N13O51Si120", "method": "Quenched from the melt with the learned potential PET-MAD, and partly relaxed in r²SCAN with the channel's inner planes held. The barriers use this stack's line-up, HSE06 edges for the channel, and dielectric-dependent PBE0 edges for the vibrating glass. The channel is two mirrored halves, whose backs are capped with hydrogen and face each other across a gap.", "check_against_measurements": {"summary": "Barriers for holes were compared with 18 photoemission values from three groups, mostly of simple oxides on GaN. A change of insulator within one group's values was 0.63 eV off, against 1.03 eV for predicting no change, but among the metal oxides alone it was hardly better than predicting no change. Barriers for electrons failed the same check (1.6 eV off, no better than no change), and oxynitrides, the interface's own dipole and the other properties are unchecked.", "properties": {"barrier for holes": {"bar": "missed, with an error in a change of 0.63 eV, where 0.5 was allowed and predicting no change gives 1.03", "least_change_taken_as_resolved": "0.65 eV"}}, "failed": {"barrier for electrons": "an error in a change of 1.63 eV, against a bar of 0.50 and 1.60 for predicting no change"}}, "known_limit": "Against 12 measured cases on GaN and SiC, ten of this method's conduction edges were within about 0.8 eV, as often high as low. MgO's was about 3 eV too low, and that of an oxide of Al and Ti 1.5 eV too high. So a change in the barrier for electrons between insulators was no better than predicting none.", "caveats": ["By our own rule, a cell is partly crystallised if its cations' strongest Bragg peak is over half a perfect crystal's. Glassy ones have 0.15 to 0.4 of it, and some lie between.", "The hybrid's gaps of these glasses can miss those of real films by about 2 eV either way. Silica's is 9.9 eV against a measured 8.9 (Afanas'ev and Stesmans, 2000), and MgO's barriers on GaN are 2.3 eV for holes and 0.1 for electrons, against a measured 1.2 and 2.8 (Supardan and colleagues, 2019)."], "quench_ps": 13.8, "partly_crystallised": false, "strongest_bragg_peak_of_the_cations": 0.357, "barriers_ev": {"electrons": -0.008, "holes": 0.348}, "r2scan_gap_at_one_k_point_ev": 1.25, "largest_force_left_ev_angstrom": 0.537, "structure_from_learned_potential": {"lattice_angstrom": [[9.228, 5.328, 0.0], [-9.228, 5.328, 0.0], [0.0, 0.0, 48.983]], "sites_fractional": [["Si", 0.9989, 0.5024, 0.5615], ["Si", 0.1695, 0.8385, 0.5601], ["Si", 0.0052, 0.0021, 0.5586], ["Si", 0.1674, 0.3398, 0.5604], ["Si", 0.3335, 0.6704, 0.5604], ["Si", 0.3353, 0.1725, 0.5596], ["Si", 0.4985, 0.5059, 0.5603], ["Si", 0.666, 0.834, 0.5553], ["Si", 0.5034, 0.0031, 0.5601], ["Si", 0.6686, 0.3347, 0.5629], ["Si", 0.832, 0.6713, 0.5605], ["Si", 0.8308, 0.1622, 0.5593], ["C", 0.1663, 0.6689, 0.5475], ["C", 0.3359, 0.0045, 0.547], ["C", 0.1684, 0.172, 0.5466], ["C", 0.3327, 0.504, 0.5467], ["C", 0.4994, 0.8355, 0.5462], ["C", 0.5026, 0.3385, 0.5478], ["C", 0.666, 0.6668, 0.546], ["C", 0.8365, 1.0, 0.5457], ["C", 0.6678, 0.169, 0.5469], ["C", 0.833, 0.5032, 0.5481], ["C", 0.001, 0.8342, 0.5465], ["C", 0.9981, 0.3345, 0.5476], ["Si", 0.1661, 0.6667, 0.5087], ["Si", 0.3339, 0.0009, 0.5085], ["Si", 0.1672, 0.1679, 0.5082], ["Si", 0.3329, 0.5004, 0.5084], ["Si", 0.4996, 0.8336, 0.5078], ["Si", 0.5008, 0.3343, 0.5089], ["Si", 0.6665, 0.6662, 0.5077], ["Si", 0.8337, 0.9999, 0.5074], ["Si", 0.6667, 0.1677, 0.5086], ["Si", 0.8331, 0.5003, 0.5091], ["Si", 0.0002, 0.8329, 0.5082], ["Si", 0.9996, 0.3339, 0.5087], ["C", 0.1667, 0.5, 0.4953], ["C", 0.3333, 0.8333, 0.4953], ["C", 0.1667, 1.0, 0.4953], ["C", 0.3333, 0.3333, 0.4953], ["C", 0.5, 0.6667, 0.4953], ["C", 0.5, 0.1667, 0.4953], ["C", 0.6667, 0.5, 0.4953], ["C", 0.8333, 0.8333, 0.4953], ["C", 0.6667, 1.0, 0.4953], ["C", 0.8333, 0.3333, 0.4953], ["C", 0.0, 0.6667, 0.4953], ["C", 0.0, 0.1667, 0.4953], ["Si", 0.1667, 0.5, 0.4567], ["Si", 0.3333, 0.8333, 0.4567], ["Si", 0.1667, 1.0, 0.4567], ["Si", 0.3333, 0.3333, 0.4567], ["Si", 0.5, 0.6667, 0.4567], ["Si", 0.5, 0.1667, 0.4567], ["Si", 0.6667, 0.5, 0.4567], ["Si", 0.8333, 0.8333, 0.4567], ["Si", 0.6667, 1.0, 0.4567], ["Si", 0.8333, 0.3333, 0.4567], ["Si", 0.0, 0.6667, 0.4567], ["Si", 0.0, 0.1667, 0.4567], ["C", 0.1667, 0.6667, 0.4438], ["C", 0.3333, 0.0, 0.4438], ["C", 0.1667, 0.1667, 0.4438], ["C", 0.3333, 0.5, 0.4438], ["C", 0.5, 0.8333, 0.4438], ["C", 0.5, 0.3333, 0.4438], ["C", 0.6667, 0.6667, 0.4438], ["C", 0.8333, 0.0, 0.4438], ["C", 0.6667, 0.1667, 0.4438], ["C", 0.8333, 0.5, 0.4438], ["C", 0.0, 0.8333, 0.4438], ["C", 0.0, 0.3333, 0.4438], ["Si", 0.1667, 0.6667, 0.4052], ["Si", 0.3333, 0.0, 0.4052], ["Si", 0.1667, 0.1667, 0.4052], ["Si", 0.3333, 0.5, 0.4052], ["Si", 0.5, 0.8333, 0.4052], ["Si", 0.5, 0.3333, 0.4052], ["Si", 0.6667, 0.6667, 0.4052], ["Si", 0.8333, 0.0, 0.4052], ["Si", 0.6667, 0.1667, 0.4052], ["Si", 0.8333, 0.5, 0.4052], ["Si", 0.0, 0.8333, 0.4052], ["Si", 0.0, 0.3333, 0.4052], ["C", 1.0, 0.5, 0.3925], ["C", 0.1667, 0.8333, 0.3925], ["C", 0.0, 0.0, 0.3925], ["C", 0.1667, 0.3333, 0.3925], ["C", 0.3333, 0.6667, 0.3925], ["C", 0.3333, 0.1667, 0.3925], ["C", 0.5, 0.5, 0.3925], ["C", 0.6667, 0.8333, 0.3925], ["C", 0.5, 1.0, 0.3925], ["C", 0.6667, 0.3333, 0.3925], ["C", 0.8333, 0.6667, 0.3925], ["C", 0.8333, 0.1667, 0.3925], ["Si", 1.0, 0.5, 0.3539], ["Si", 0.1667, 0.8333, 0.3539], ["Si", 0.0, 0.0, 0.3539], ["Si", 0.1667, 0.3333, 0.3539], ["Si", 0.3333, 0.6667, 0.3539], ["Si", 0.3333, 0.1667, 0.3539], ["Si", 0.5, 0.5, 0.3539], ["Si", 0.6667, 0.8333, 0.3539], ["Si", 0.5, 1.0, 0.3539], ["Si", 0.6667, 0.3333, 0.3539], ["Si", 0.8333, 0.6667, 0.3539], ["Si", 0.8333, 0.1667, 0.3539], ["C", 0.1667, 0.6667, 0.341], ["C", 0.3333, 0.0, 0.341], ["C", 0.1667, 0.1667, 0.341], ["C", 0.3333, 0.5, 0.341], ["C", 0.5, 0.8333, 0.341], ["C", 0.5, 0.3333, 0.341], ["C", 0.6667, 0.6667, 0.341], ["C", 0.8333, 0.0, 0.341], ["C", 0.6667, 0.1667, 0.341], ["C", 0.8333, 0.5, 0.341], ["C", 0.0, 0.8333, 0.341], ["C", 0.0, 0.3333, 0.341], ["H", 0.1667, 0.6667, 0.3191], ["H", 0.3333, 0.0, 0.3191], ["H", 0.1667, 0.1667, 0.3191], ["H", 0.3333, 0.5, 0.3191], ["H", 0.5, 0.8333, 0.3191], ["H", 0.5, 0.3333, 0.3191], ["H", 0.6667, 0.6667, 0.3191], ["H", 0.8333, 0.0, 0.3191], ["H", 0.6667, 0.1667, 0.3191], ["H", 0.8333, 0.5, 0.3191], ["H", 0.0, 0.8333, 0.3191], ["H", 0.0, 0.3333, 0.3191], ["Si", 0.0046, 0.5062, 0.9982], ["Si", 0.1641, 0.842, 0.0013], ["Si", 0.9857, 0.9915, 0.9993], ["Si", 0.1679, 0.3332, 0.9976], ["Si", 0.3315, 0.6676, 0.0012], ["Si", 0.3389, 0.1705, 0.9998], ["Si", 0.5052, 0.4973, 0.0007], ["Si", 0.6605, 0.8301, 0.9966], ["Si", 0.4945, 0.998, 0.9991], ["Si", 0.6705, 0.3334, 0.9992], ["Si", 0.8356, 0.6667, 0.0051], ["Si", 0.8318, 0.1662, 0.9971], ["C", 0.1659, 0.6719, 0.0129], ["C", 0.3332, 0.0033, 0.0134], ["C", 0.1644, 0.1639, 0.0108], ["C", 0.3352, 0.499, 0.0121], ["C", 0.4986, 0.8332, 0.0126], ["C", 0.5039, 0.3331, 0.0136], ["C", 0.6669, 0.6681, 0.0129], ["C", 0.8254, 0.9982, 0.0123], ["C", 0.6649, 0.1654, 0.0118], ["C", 0.8358, 0.4982, 0.0129], ["C", 0.9985, 0.8351, 0.015], ["C", 0.0022, 0.3363, 0.0111], ["Si", 0.1663, 0.6674, 0.0513], ["Si", 0.3337, 0.0008, 0.0515], ["Si", 0.1658, 0.1662, 0.0503], ["Si", 0.3332, 0.4992, 0.051], ["Si", 0.5008, 0.8341, 0.051], ["Si", 0.5006, 0.3328, 0.0516], ["Si", 0.667, 0.6678, 0.0516], ["Si", 0.8313, 0.9997, 0.0506], ["Si", 0.6664, 0.1661, 0.0505], ["Si", 0.834, 0.4992, 0.0516], ["Si", 0.9997, 0.8338, 0.0525], ["Si", 0.0004, 0.3336, 0.0502], ["C", 0.1667, 0.5, 0.0641], ["C", 0.3333, 0.8333, 0.0641], ["C", 0.1667, 1.0, 0.0641], ["C", 0.3333, 0.3333, 0.0641], ["C", 0.5, 0.6667, 0.0641], ["C", 0.5, 0.1667, 0.0641], ["C", 0.6667, 0.5, 0.0641], ["C", 0.8333, 0.8333, 0.0641], ["C", 0.6667, 1.0, 0.0641], ["C", 0.8333, 0.3333, 0.0641], ["C", 0.0, 0.6667, 0.0641], ["C", 0.0, 0.1667, 0.0641], ["Si", 0.1667, 0.5, 0.1028], ["Si", 0.3333, 0.8333, 0.1028], ["Si", 0.1667, 1.0, 0.1028], ["Si", 0.3333, 0.3333, 0.1028], ["Si", 0.5, 0.6667, 0.1028], ["Si", 0.5, 0.1667, 0.1028], ["Si", 0.6667, 0.5, 0.1028], ["Si", 0.8333, 0.8333, 0.1028], ["Si", 0.6667, 1.0, 0.1028], ["Si", 0.8333, 0.3333, 0.1028], ["Si", 0.0, 0.6667, 0.1028], ["Si", 0.0, 0.1667, 0.1028], ["C", 0.1667, 0.6667, 0.1157], ["C", 0.3333, 0.0, 0.1157], ["C", 0.1667, 0.1667, 0.1157], ["C", 0.3333, 0.5, 0.1157], ["C", 0.5, 0.8333, 0.1157], ["C", 0.5, 0.3333, 0.1157], ["C", 0.6667, 0.6667, 0.1157], ["C", 0.8333, 0.0, 0.1157], ["C", 0.6667, 0.1667, 0.1157], ["C", 0.8333, 0.5, 0.1157], ["C", 0.0, 0.8333, 0.1157], ["C", 0.0, 0.3333, 0.1157], ["Si", 0.1667, 0.6667, 0.1542], ["Si", 0.3333, 0.0, 0.1542], ["Si", 0.1667, 0.1667, 0.1542], ["Si", 0.3333, 0.5, 0.1542], ["Si", 0.5, 0.8333, 0.1542], ["Si", 0.5, 0.3333, 0.1542], ["Si", 0.6667, 0.6667, 0.1542], ["Si", 0.8333, 0.0, 0.1542], ["Si", 0.6667, 0.1667, 0.1542], ["Si", 0.8333, 0.5, 0.1542], ["Si", 0.0, 0.8333, 0.1542], ["Si", 0.0, 0.3333, 0.1542], ["C", 1.0, 0.5, 0.167], ["C", 0.1667, 0.8333, 0.167], ["C", 0.0, 0.0, 0.167], ["C", 0.1667, 0.3333, 0.167], ["C", 0.3333, 0.6667, 0.167], ["C", 0.3333, 0.1667, 0.167], ["C", 0.5, 0.5, 0.167], ["C", 0.6667, 0.8333, 0.167], ["C", 0.5, 1.0, 0.167], ["C", 0.6667, 0.3333, 0.167], ["C", 0.8333, 0.6667, 0.167], ["C", 0.8333, 0.1667, 0.167], ["Si", 1.0, 0.5, 0.2056], ["Si", 0.1667, 0.8333, 0.2056], ["Si", 0.0, 0.0, 0.2056], ["Si", 0.1667, 0.3333, 0.2056], ["Si", 0.3333, 0.6667, 0.2056], ["Si", 0.3333, 0.1667, 0.2056], ["Si", 0.5, 0.5, 0.2056], ["Si", 0.6667, 0.8333, 0.2056], ["Si", 0.5, 1.0, 0.2056], ["Si", 0.6667, 0.3333, 0.2056], ["Si", 0.8333, 0.6667, 0.2056], ["Si", 0.8333, 0.1667, 0.2056], ["C", 0.1667, 0.6667, 0.2185], ["C", 0.3333, 0.0, 0.2185], ["C", 0.1667, 0.1667, 0.2185], ["C", 0.3333, 0.5, 0.2185], ["C", 0.5, 0.8333, 0.2185], ["C", 0.5, 0.3333, 0.2185], ["C", 0.6667, 0.6667, 0.2185], ["C", 0.8333, 0.0, 0.2185], ["C", 0.6667, 0.1667, 0.2185], ["C", 0.8333, 0.5, 0.2185], ["C", 0.0, 0.8333, 0.2185], ["C", 0.0, 0.3333, 0.2185], ["H", 0.1667, 0.6667, 0.2403], ["H", 0.3333, 0.0, 0.2403], ["H", 0.1667, 0.1667, 0.2403], ["H", 0.3333, 0.5, 0.2403], ["H", 0.5, 0.8333, 0.2403], ["H", 0.5, 0.3333, 0.2403], ["H", 0.6667, 0.6667, 0.2403], ["H", 0.8333, 0.0, 0.2403], ["H", 0.6667, 0.1667, 0.2403], ["H", 0.8333, 0.5, 0.2403], ["H", 0.0, 0.8333, 0.2403], ["H", 0.0, 0.3333, 0.2403], ["O", 0.5415, 0.4798, 0.9145], ["La", 0.7097, 0.7041, 0.6827], ["La", 0.3132, 0.999, 0.8286], ["Sc", 0.4096, 0.7187, 0.7286], ["O", 0.4153, 0.7644, 0.9125], ["N", 0.6704, 0.3286, 0.5977], ["La", 0.6979, 0.2512, 0.8757], ["O", 0.5122, 0.2134, 0.9045], ["O", 0.8205, 0.8051, 0.845], ["La", 0.2098, 0.7451, 0.939], ["N", 0.132, 0.676, 0.7407], ["O", 0.996, 0.5031, 0.595], ["O", 0.2448, 0.7981, 0.646], ["O", 0.6477, 0.2057, 0.8085], ["La", 0.2378, 0.7079, 0.7854], ["O", 0.1789, 0.3362, 0.9638], ["O", 0.8017, 0.9652, 0.6981], ["La", 0.3866, 0.2589, 0.6918], ["La", 0.037, 0.0623, 0.6774], ["O", 0.5981, 0.4579, 0.6729], ["La", 0.3728, 0.0236, 0.6243], ["O", 0.505, 0.9953, 0.593], ["La", 0.9307, 0.8492, 0.803], ["Sc", 0.9371, 0.6739, 0.7463], ["O", 0.8666, 0.6324, 0.7087], ["N", 0.8114, 0.1598, 0.8993], ["O", 0.9594, 0.8718, 0.7532], ["O", 0.3684, 0.5203, 0.8604], ["La", 0.5564, 0.6586, 0.8309], ["La", 0.2003, 0.0834, 0.7484], ["O", 0.2083, 0.9932, 0.7024], ["O", 0.811, 0.2749, 0.7355], ["O", 0.0105, 0.0036, 0.5919], ["O", 0.8243, 0.4753, 0.856], ["O", 0.9491, 0.502, 0.6603], ["O", 0.4289, 0.466, 0.8034], ["N", 0.1513, 0.2411, 0.9033], ["O", 0.9111, 0.8231, 0.6527], ["N", 0.277, 0.1991, 0.6481], ["O", 0.9147, 0.1612, 0.8364], ["La", 0.3601, 0.3154, 0.8794], ["La", 0.3015, 0.6986, 0.8714], ["O", 0.4715, 0.9846, 0.9662], ["La", 0.9514, 0.0678, 0.8774], ["O", 0.7093, 0.8417, 0.79], ["La", 0.3483, 0.6486, 0.6365], ["La", 0.7698, 0.384, 0.6922], ["O", 0.9576, 0.1255, 0.6391], ["O", 0.3607, 0.1859, 0.9662], ["O", 0.2175, 0.1463, 0.8416], ["Sc", 0.1443, 0.1802, 0.615], ["La", 0.9748, 0.7182, 0.8735], ["O", 0.3181, 0.6606, 0.9681], ["La", 0.5896, 0.9634, 0.681], ["La", 0.7737, 0.9408, 0.7443], ["N", 0.6376, 0.7985, 0.9618], ["La", 0.7822, 0.8966, 0.6159], ["N", 0.4718, 0.2814, 0.7403], ["La", 0.5697, 0.1545, 0.7591], ["La", 0.1448, 0.0825, 0.9403], ["O", 0.3292, 0.1784, 0.5933], ["La", 0.9982, 0.688, 0.6241], ["La", 0.8341, 0.2868, 0.6251], ["La", 0.5297, 0.5085, 0.761], ["O", 0.0147, 0.5278, 0.9649], ["Sc", 0.5321, 0.3227, 0.941], ["O", 0.6831, 0.3475, 0.9659], ["O", 0.0766, 0.7524, 0.8154], ["O", 0.0802, 0.6069, 0.9008], ["N", 0.9532, 0.9548, 0.9657], ["N", 0.4577, 0.8276, 0.8305], ["La", 0.4108, 0.5647, 0.9375], ["O", 0.173, 0.8492, 0.5933], ["O", 0.3397, 0.6799, 0.5932], ["La", 0.8623, 0.4563, 0.8097], ["O", 0.5982, 0.7037, 0.7275], ["O", 0.1631, 0.2359, 0.7147], ["O", 0.1715, 0.3471, 0.5937], ["O", 0.0685, 0.1755, 0.7745], ["La", 0.6377, 0.9925, 0.9358], ["La", 0.1402, 0.7515, 0.6924], ["N", 0.8286, 0.1661, 0.9626], ["O", 0.8209, 0.1303, 0.5919], ["O", 0.542, 0.9335, 0.7377], ["O", 0.9628, 0.8694, 0.9084], ["N", 0.0707, 0.4611, 0.7938], ["O", 0.3536, 0.728, 0.691], ["O", 0.5018, 0.526, 0.5932], ["O", 0.1516, 0.8639, 0.9685], ["O", 0.7979, 0.5934, 0.7798], ["La", 0.691, 0.0169, 0.817], ["O", 0.2207, 0.867, 0.8671], ["La", 0.1567, 0.31, 0.8145], ["La", 0.0701, 0.3734, 0.7464], ["La", 0.8045, 0.7371, 0.9457], ["N", 0.6211, 0.1788, 0.6616], ["O", 0.8264, 0.6903, 0.5937], ["O", 0.32, 0.9993, 0.7809], ["La", 0.9873, 0.334, 0.9336], ["La", 0.5327, 0.3888, 0.6237], ["N", 0.5893, 0.7916, 0.6497], ["O", 0.3251, 0.5535, 0.7544], ["O", 0.5244, 0.49, 0.9677]]}, "structure_after_r2scan": {"lattice_angstrom": [[9.228, 5.328, 0.0], [-9.228, 5.328, 0.0], [0.0, 0.0, 48.983]], "sites_fractional": [["Si", 0.9979, 0.4984, 0.5614], ["Si", 0.1669, 0.834, 0.5597], ["Si", 0.0052, 0.9997, 0.5587], ["Si", 0.167, 0.3374, 0.5607], ["Si", 0.3318, 0.6675, 0.5602], ["Si", 0.3337, 0.1698, 0.5599], ["Si", 0.4963, 0.5036, 0.5603], ["Si", 0.6648, 0.8327, 0.5504], ["Si", 0.5047, 0.0034, 0.5598], ["Si", 0.6682, 0.3338, 0.5632], ["Si", 0.8336, 0.6699, 0.5605], ["Si", 0.8305, 0.1614, 0.5593], ["C", 0.1651, 0.6659, 0.5474], ["C", 0.335, 0.0019, 0.5473], ["C", 0.1674, 0.1699, 0.5467], ["C", 0.3318, 0.502, 0.5468], ["C", 0.4985, 0.8341, 0.5461], ["C", 0.5016, 0.3368, 0.5481], ["C", 0.6658, 0.6658, 0.5463], ["C", 0.8354, 0.9979, 0.5458], ["C", 0.6682, 0.1688, 0.5469], ["C", 0.8327, 0.5017, 0.5483], ["C", 0.0005, 0.8327, 0.5463], ["C", 0.9982, 0.3321, 0.5476], ["Si", 0.1656, 0.6656, 0.5087], ["Si", 0.3338, 0.0009, 0.5086], ["Si", 0.1674, 0.1675, 0.5083], ["Si", 0.3321, 0.4994, 0.5084], ["Si", 0.4987, 0.8333, 0.5071], ["Si", 0.5003, 0.3337, 0.5091], ["Si", 0.6666, 0.6654, 0.5072], ["Si", 0.8343, 0.0001, 0.5069], ["Si", 0.6669, 0.1683, 0.5086], ["Si", 0.8334, 0.5, 0.5092], ["Si", 0.0005, 0.8327, 0.5082], ["Si", 0.9996, 0.3337, 0.5088], ["C", 0.1667, 0.5, 0.4953], ["C", 0.3333, 0.8333, 0.4953], ["C", 0.1667, 1.0, 0.4953], ["C", 0.3333, 0.3333, 0.4953], ["C", 0.5, 0.6667, 0.4953], ["C", 0.5, 0.1667, 0.4953], ["C", 0.6667, 0.5, 0.4953], ["C", 0.8333, 0.8333, 0.4953], ["C", 0.6667, 1.0, 0.4953], ["C", 0.8333, 0.3333, 0.4953], ["C", 0.0, 0.6667, 0.4953], ["C", 0.0, 0.1667, 0.4953], ["Si", 0.1667, 0.5, 0.4567], ["Si", 0.3333, 0.8333, 0.4567], ["Si", 0.1667, 1.0, 0.4567], ["Si", 0.3333, 0.3333, 0.4567], ["Si", 0.5, 0.6667, 0.4567], ["Si", 0.5, 0.1667, 0.4567], ["Si", 0.6667, 0.5, 0.4567], ["Si", 0.8333, 0.8333, 0.4567], ["Si", 0.6667, 1.0, 0.4567], ["Si", 0.8333, 0.3333, 0.4567], ["Si", 0.0, 0.6667, 0.4567], ["Si", 0.0, 0.1667, 0.4567], ["C", 0.1667, 0.6667, 0.4438], ["C", 0.3333, 0.0, 0.4438], ["C", 0.1667, 0.1667, 0.4438], ["C", 0.3333, 0.5, 0.4438], ["C", 0.5, 0.8333, 0.4438], ["C", 0.5, 0.3333, 0.4438], ["C", 0.6667, 0.6667, 0.4438], ["C", 0.8333, 0.0, 0.4438], ["C", 0.6667, 0.1667, 0.4438], ["C", 0.8333, 0.5, 0.4438], ["C", 0.0, 0.8333, 0.4438], ["C", 0.0, 0.3333, 0.4438], ["Si", 0.1667, 0.6667, 0.4052], ["Si", 0.3333, 0.0, 0.4052], ["Si", 0.1667, 0.1667, 0.4052], ["Si", 0.3333, 0.5, 0.4052], ["Si", 0.5, 0.8333, 0.4052], ["Si", 0.5, 0.3333, 0.4052], ["Si", 0.6667, 0.6667, 0.4052], ["Si", 0.8333, 0.0, 0.4052], ["Si", 0.6667, 0.1667, 0.4052], ["Si", 0.8333, 0.5, 0.4052], ["Si", 0.0, 0.8333, 0.4052], ["Si", 0.0, 0.3333, 0.4052], ["C", 1.0, 0.5, 0.3925], ["C", 0.1667, 0.8333, 0.3925], ["C", 0.0, 0.0, 0.3925], ["C", 0.1667, 0.3333, 0.3925], ["C", 0.3333, 0.6667, 0.3925], ["C", 0.3333, 0.1667, 0.3925], ["C", 0.5, 0.5, 0.3925], ["C", 0.6667, 0.8333, 0.3925], ["C", 0.5, 1.0, 0.3925], ["C", 0.6667, 0.3333, 0.3925], ["C", 0.8333, 0.6667, 0.3925], ["C", 0.8333, 0.1667, 0.3925], ["Si", 1.0, 0.5, 0.3539], ["Si", 0.1667, 0.8333, 0.3539], ["Si", 0.0, 0.0, 0.3539], ["Si", 0.1667, 0.3333, 0.3539], ["Si", 0.3333, 0.6667, 0.3539], ["Si", 0.3333, 0.1667, 0.3539], ["Si", 0.5, 0.5, 0.3539], ["Si", 0.6667, 0.8333, 0.3539], ["Si", 0.5, 1.0, 0.3539], ["Si", 0.6667, 0.3333, 0.3539], ["Si", 0.8333, 0.6667, 0.3539], ["Si", 0.8333, 0.1667, 0.3539], ["C", 0.1667, 0.6667, 0.341], ["C", 0.3333, 0.0, 0.341], ["C", 0.1667, 0.1667, 0.341], ["C", 0.3333, 0.5, 0.341], ["C", 0.5, 0.8333, 0.341], ["C", 0.5, 0.3333, 0.341], ["C", 0.6667, 0.6667, 0.341], ["C", 0.8333, 0.0, 0.341], ["C", 0.6667, 0.1667, 0.341], ["C", 0.8333, 0.5, 0.341], ["C", 0.0, 0.8333, 0.341], ["C", 0.0, 0.3333, 0.341], ["H", 0.1667, 0.6667, 0.3191], ["H", 0.3333, 0.0, 0.3191], ["H", 0.1667, 0.1667, 0.3191], ["H", 0.3333, 0.5, 0.3191], ["H", 0.5, 0.8333, 0.3191], ["H", 0.5, 0.3333, 0.3191], ["H", 0.6667, 0.6667, 0.3191], ["H", 0.8333, 0.0, 0.3191], ["H", 0.6667, 0.1667, 0.3191], ["H", 0.8333, 0.5, 0.3191], ["H", 0.0, 0.8333, 0.3191], ["H", 0.0, 0.3333, 0.3191], ["Si", 0.0062, 0.5061, 0.998], ["Si", 0.1633, 0.8379, 0.001], ["Si", 0.9908, 0.9979, 0.9997], ["Si", 0.1677, 0.332, 0.9982], ["Si", 0.3325, 0.665, 0.0004], ["Si", 0.3398, 0.169, 0.0006], ["Si", 0.5017, 0.4941, 0.0011], ["Si", 0.6648, 0.8323, 0.9965], ["Si", 0.4945, 0.9958, 0.9988], ["Si", 0.6697, 0.3324, 0.9995], ["Si", 0.8323, 0.6632, 0.0101], ["Si", 0.8343, 0.1688, 0.9966], ["C", 0.1678, 0.6707, 0.0126], ["C", 0.3324, 0.0002, 0.0132], ["C", 0.1668, 0.1645, 0.0116], ["C", 0.3346, 0.498, 0.0124], ["C", 0.4999, 0.8317, 0.012], ["C", 0.5042, 0.3325, 0.014], ["C", 0.6662, 0.6667, 0.0128], ["C", 0.8281, 0.0001, 0.0122], ["C", 0.6649, 0.1643, 0.0115], ["C", 0.8365, 0.4979, 0.013], ["C", 0.9967, 0.8334, 0.0144], ["C", 0.0023, 0.3363, 0.0112], ["Si", 0.1673, 0.6672, 0.0511], ["Si", 0.3339, 0.0, 0.0514], ["Si", 0.1661, 0.1665, 0.0507], ["Si", 0.3328, 0.4988, 0.051], ["Si", 0.501, 0.834, 0.0506], ["Si", 0.5002, 0.3321, 0.0518], ["Si", 0.6659, 0.6677, 0.0522], ["Si", 0.8315, 0.0007, 0.0505], ["Si", 0.6659, 0.1653, 0.0503], ["Si", 0.8341, 0.4983, 0.0523], ["Si", 0.0, 0.8342, 0.0528], ["Si", 0.0007, 0.3338, 0.0502], ["C", 0.1667, 0.5, 0.0641], ["C", 0.3333, 0.8333, 0.0641], ["C", 0.1667, 1.0, 0.0641], ["C", 0.3333, 0.3333, 0.0641], ["C", 0.5, 0.6667, 0.0641], ["C", 0.5, 0.1667, 0.0641], ["C", 0.6667, 0.5, 0.0641], ["C", 0.8333, 0.8333, 0.0641], ["C", 0.6667, 1.0, 0.0641], ["C", 0.8333, 0.3333, 0.0641], ["C", 0.0, 0.6667, 0.0641], ["C", 0.0, 0.1667, 0.0641], ["Si", 0.1667, 0.5, 0.1028], ["Si", 0.3333, 0.8333, 0.1028], ["Si", 0.1667, 1.0, 0.1028], ["Si", 0.3333, 0.3333, 0.1028], ["Si", 0.5, 0.6667, 0.1028], ["Si", 0.5, 0.1667, 0.1028], ["Si", 0.6667, 0.5, 0.1028], ["Si", 0.8333, 0.8333, 0.1028], ["Si", 0.6667, 1.0, 0.1028], ["Si", 0.8333, 0.3333, 0.1028], ["Si", 0.0, 0.6667, 0.1028], ["Si", 0.0, 0.1667, 0.1028], ["C", 0.1667, 0.6667, 0.1157], ["C", 0.3333, 0.0, 0.1157], ["C", 0.1667, 0.1667, 0.1157], ["C", 0.3333, 0.5, 0.1157], ["C", 0.5, 0.8333, 0.1157], ["C", 0.5, 0.3333, 0.1157], ["C", 0.6667, 0.6667, 0.1157], ["C", 0.8333, 0.0, 0.1157], ["C", 0.6667, 0.1667, 0.1157], ["C", 0.8333, 0.5, 0.1157], ["C", 0.0, 0.8333, 0.1157], ["C", 0.0, 0.3333, 0.1157], ["Si", 0.1667, 0.6667, 0.1542], ["Si", 0.3333, 0.0, 0.1542], ["Si", 0.1667, 0.1667, 0.1542], ["Si", 0.3333, 0.5, 0.1542], ["Si", 0.5, 0.8333, 0.1542], ["Si", 0.5, 0.3333, 0.1542], ["Si", 0.6667, 0.6667, 0.1542], ["Si", 0.8333, 0.0, 0.1542], ["Si", 0.6667, 0.1667, 0.1542], ["Si", 0.8333, 0.5, 0.1542], ["Si", 0.0, 0.8333, 0.1542], ["Si", 0.0, 0.3333, 0.1542], ["C", 1.0, 0.5, 0.167], ["C", 0.1667, 0.8333, 0.167], ["C", 0.0, 0.0, 0.167], ["C", 0.1667, 0.3333, 0.167], ["C", 0.3333, 0.6667, 0.167], ["C", 0.3333, 0.1667, 0.167], ["C", 0.5, 0.5, 0.167], ["C", 0.6667, 0.8333, 0.167], ["C", 0.5, 1.0, 0.167], ["C", 0.6667, 0.3333, 0.167], ["C", 0.8333, 0.6667, 0.167], ["C", 0.8333, 0.1667, 0.167], ["Si", 1.0, 0.5, 0.2056], ["Si", 0.1667, 0.8333, 0.2056], ["Si", 0.0, 0.0, 0.2056], ["Si", 0.1667, 0.3333, 0.2056], ["Si", 0.3333, 0.6667, 0.2056], ["Si", 0.3333, 0.1667, 0.2056], ["Si", 0.5, 0.5, 0.2056], ["Si", 0.6667, 0.8333, 0.2056], ["Si", 0.5, 1.0, 0.2056], ["Si", 0.6667, 0.3333, 0.2056], ["Si", 0.8333, 0.6667, 0.2056], ["Si", 0.8333, 0.1667, 0.2056], ["C", 0.1667, 0.6667, 0.2185], ["C", 0.3333, 0.0, 0.2185], ["C", 0.1667, 0.1667, 0.2185], ["C", 0.3333, 0.5, 0.2185], ["C", 0.5, 0.8333, 0.2185], ["C", 0.5, 0.3333, 0.2185], ["C", 0.6667, 0.6667, 0.2185], ["C", 0.8333, 0.0, 0.2185], ["C", 0.6667, 0.1667, 0.2185], ["C", 0.8333, 0.5, 0.2185], ["C", 0.0, 0.8333, 0.2185], ["C", 0.0, 0.3333, 0.2185], ["H", 0.1667, 0.6667, 0.2403], ["H", 0.3333, 0.0, 0.2403], ["H", 0.1667, 0.1667, 0.2403], ["H", 0.3333, 0.5, 0.2403], ["H", 0.5, 0.8333, 0.2403], ["H", 0.5, 0.3333, 0.2403], ["H", 0.6667, 0.6667, 0.2403], ["H", 0.8333, 0.0, 0.2403], ["H", 0.6667, 0.1667, 0.2403], ["H", 0.8333, 0.5, 0.2403], ["H", 0.0, 0.8333, 0.2403], ["H", 0.0, 0.3333, 0.2403], ["O", 0.5714, 0.4918, 0.9147], ["La", 0.7087, 0.6796, 0.6849], ["La", 0.3731, 0.0399, 0.8296], ["Sc", 0.3855, 0.6966, 0.7314], ["O", 0.4374, 0.7877, 0.9113], ["N", 0.6701, 0.3278, 0.5982], ["La", 0.6913, 0.2695, 0.8777], ["O", 0.4962, 0.205, 0.9076], ["O", 0.852, 0.8175, 0.8468], ["La", 0.2348, 0.7635, 0.9385], ["N", 0.1431, 0.6705, 0.7427], ["O", 0.9928, 0.4924, 0.5949], ["O", 0.2367, 0.7763, 0.6459], ["O", 0.6375, 0.2018, 0.8237], ["La", 0.2221, 0.7028, 0.7891], ["O", 0.1751, 0.3281, 0.9647], ["O", 0.7934, 0.9345, 0.6972], ["La", 0.4181, 0.1941, 0.6859], ["La", 0.0378, 0.0521, 0.679], ["O", 0.6087, 0.437, 0.6731], ["La", 0.3579, 0.9974, 0.6221], ["O", 0.5111, 0.9948, 0.5926], ["La", 0.9813, 0.9234, 0.8064], ["Sc", 0.9411, 0.6617, 0.7515], ["O", 0.8754, 0.6164, 0.7113], ["N", 0.8149, 0.1675, 0.8956], ["O", 0.9532, 0.8581, 0.7557], ["O", 0.3806, 0.5215, 0.8561], ["La", 0.5937, 0.672, 0.8293], ["La", 0.2005, 0.06, 0.747], ["O", 0.1977, 0.9677, 0.7003], ["O", 0.8078, 0.2263, 0.7374], ["O", 0.0082, 0.9996, 0.5919], ["O", 0.8227, 0.4905, 0.8571], ["O", 0.9416, 0.479, 0.6604], ["O", 0.4656, 0.4769, 0.8013], ["N", 0.1628, 0.2532, 0.9034], ["O", 0.9046, 0.8048, 0.6526], ["N", 0.2752, 0.1877, 0.6483], ["O", 0.9706, 0.1261, 0.8338], ["La", 0.3772, 0.3311, 0.8814], ["La", 0.3201, 0.7002, 0.8693], ["O", 0.4728, 0.979, 0.9657], ["La", 0.9642, 0.0715, 0.8793], ["O", 0.7498, 0.8834, 0.7936], ["La", 0.3407, 0.6217, 0.6352], ["La", 0.7792, 0.3682, 0.6948], ["O", 0.9545, 0.113, 0.6397], ["O", 0.3657, 0.1849, 0.9673], ["O", 0.2696, 0.1713, 0.8438], ["Sc", 0.1408, 0.1731, 0.6155], ["La", 0.9827, 0.7198, 0.8731], ["O", 0.3207, 0.6529, 0.9671], ["La", 0.5771, 0.9249, 0.6823], ["La", 0.773, 0.9297, 0.744], ["N", 0.6549, 0.8028, 0.9614], ["La", 0.7866, 0.8797, 0.6184], ["N", 0.4656, 0.2368, 0.7357], ["La", 0.5759, 0.1395, 0.7588], ["La", 0.161, 0.1041, 0.9408], ["O", 0.3261, 0.172, 0.5935], ["La", 0.992, 0.6683, 0.6243], ["La", 0.8213, 0.2691, 0.625], ["La", 0.5219, 0.4755, 0.7568], ["O", 0.0139, 0.5286, 0.9649], ["Sc", 0.5355, 0.3301, 0.9426], ["O", 0.6875, 0.351, 0.9665], ["O", 0.0152, 0.7091, 0.8007], ["O", 0.1053, 0.6255, 0.9016], ["N", 0.9688, 0.9715, 0.9658], ["N", 0.505, 0.8372, 0.835], ["La", 0.4615, 0.6068, 0.9368], ["O", 0.1643, 0.8375, 0.5931], ["O", 0.3414, 0.6822, 0.593], ["La", 0.853, 0.4568, 0.8099], ["O", 0.5883, 0.689, 0.7289], ["O", 0.0928, 0.1719, 0.7217], ["O", 0.1728, 0.3432, 0.5942], ["O", 0.1193, 0.171, 0.7804], ["La", 0.6529, 0.0082, 0.9354], ["La", 0.1303, 0.7244, 0.6934], ["N", 0.8373, 0.1748, 0.9621], ["O", 0.8225, 0.126, 0.5916], ["O", 0.5311, 0.9152, 0.7381], ["O", 0.9824, 0.8761, 0.9102], ["N", 0.0684, 0.4488, 0.7984], ["O", 0.3444, 0.7031, 0.6928], ["O", 0.5008, 0.5262, 0.5932], ["O", 0.139, 0.8505, 0.9683], ["O", 0.7564, 0.4987, 0.7694], ["La", 0.7245, 0.0387, 0.8239], ["O", 0.2074, 0.827, 0.8516], ["La", 0.205, 0.3334, 0.8172], ["La", 0.0665, 0.3393, 0.7515], ["La", 0.8531, 0.7551, 0.9486], ["N", 0.6089, 0.151, 0.6655], ["O", 0.8265, 0.6871, 0.5937], ["O", 0.3339, 0.9956, 0.7844], ["La", 0.0054, 0.3474, 0.9337], ["La", 0.5273, 0.3851, 0.6234], ["N", 0.5811, 0.7595, 0.6491], ["O", 0.3136, 0.5142, 0.7525], ["O", 0.5194, 0.4853, 0.9683]]}, "definitions": "The barrier for holes is the channel's valence edge less the insulator's, and that for electrons is the insulator's conduction edge less the channel's. By our own rule, the glass's valence edge passes over one filled level for every 20 anions, which in oxides usually puts it 0.2 to 0.7 eV under the highest, and with nitrogen can put it further. Its conduction edge passes over up to as many empty levels that are spread over fewer than ten atoms.", "run_times": ["r²SCAN and HSE06 on the channel's crystal (8 atoms): 8 s on 16 vCPUs (Intel Xeon).", "melt, quench and vibrations of the glass with PET-MAD, 6 runs (92 atoms): 1,493 to 1,580 s each on 4 vCPUs (AMD EPYC).", "r²SCAN relaxation of the glass in the DFT code, 6 runs (92 atoms): 249 to 747 s each on 16 vCPUs (AMD EPYC, Intel Xeon).", "levels of the glass in the DFT code, once with HSE06 and twice with dielectric-dependent PBE0, 6 runs (92 atoms): 270 to 1,005 s each on 16 vCPUs (AMD EPYC, Intel Xeon).", "melt and quench of the insulator on the channel with PET-MAD, 10 runs (271 atoms): 1,049 to 1,823 s each on 16 vCPUs (AMD EPYC).", "r²SCAN relaxation of the stack in the DFT code, 10 runs (367 atoms): 243 to 1,131 s each on 16 vCPUs (AMD EPYC, Intel Xeon)."]}